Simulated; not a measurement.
{"formula": "Sn3O4", "space_group": "P4_2/mbc", "property": "point defect", "of": {"defect": "interstitial H"}, "method": {"name": "r²SCAN supercell at one k-point, searched from several starting structures in PBEsol, corrected for its size, and set against HSE06's band edges", "program": "VASP 6.6.1, with our DFT code for the band edges and the permittivity, and pydefect 0.10.1 for the correction", "known_error": "Hydrogen's levels were 0.07 eV from measured ones on average in eight semiconductors; formation energies were 0.5 eV off for Schottky and Frenkel pairs, nearly all in halides, and a like calculation of neutral oxygen vacancies was 0.8 eV off."}, "notes": ["Charges from +1 to −1 were calculated, in a supercell of 56 atoms whose images lie 10.7 Å apart. There, at one mean-value k-point, away from Γ, VASP relaxed 13 defect structures with PBEsol, and then, with r²SCAN, the best at each charge that the defect held. A relaxation stops, often at its first step in the second functional, once it is predicted to gain under 4 meV more in the first or 8 meV in the second, and that gain is counted. One that runs out of steps may have up to 50 meV left. The size correction (after Kumagai and Oba) uses a static permittivity of 11.0 to 14.0 by axis.", "H₂ is taken as no richer than at 1000 K and 1 bar, and all else is at 0 K. Steam and hydrogen's other gaseous compounds are counted only as solids at 0 K, so in a crystal that hydrogen reduces easily the true formation energy is higher.", "Only its likeliest places were calculated, so a lower one may have been missed. Only the nearest neighbours are listed, so longer bonds may be left out.", "The remaining notes are on the crystal's structure and ground state.", "The gap in r²SCAN is typically 20 to 30% too narrow, by our tests."], "structure": {"cell": {"a": 8.679, "c": 6.221}, "sites": [["Sn", "4d", 0, 0.5, 0.25], ["Sn", "8h", 0.1482, 0.1657, 0], ["O", "8g", 0.3314, 0.8314, 0.25], ["O", "8h", 0.1002, 0.6245, 0]], "relaxed_in": "r²SCAN", "starting_structure": "a guess, made by putting other elements into another crystal's structure, and relaxing or resizing it with learned potentials"}, "values": {"host_band_gap_eV": 2.36, "stable_charges": [1, -1], "transition_levels": [{"charges": "+1/-1", "above_valence_band_eV": 1.65, "below_conduction_band_eV": 0.71}], "formation_energy_with_fermi_level_at_valence_band_top_eV": {"+1": 0.18, "0": 2.16, "-1": 3.47}, "formation_energy_with_fermi_level_in_mid_gap_eV": 1.35, "growth_for_these_energies": {"favours_the_defect": "most", "chemical_potentials_from_elements_at_0_K_eV": {"H": -0.71}, "in_equilibrium_with": ["H₂ gas at 1000 K and 1 bar"]}, "capture_of_a_carrier": {"charge_before": -1, "captures": "hole", "zero_phonon_line_eV": 1.31, "relaxation_energy_eV": 0.62, "mean_phonon_energy_meV": 42, "huang_rhys_factor": 14.9, "classical_barrier_to_nonradiative_capture_eV": 0.19, "emission_peak_if_radiative_eV": 0.69, "emission_width_at_300_K_eV": 0.46}}, "ground_state": {"method": "r²SCAN", "program": "our DFT code", "energy_above_hull_meV_per_atom": 38, "magnetic_order": "none"}, "notes_on_the_results": {"notes": ["Aligned by the mean electrostatic potential, HSE06's valence-band top lies 0.31 eV below r²SCAN's, and its conduction-band bottom 0.21 eV above r²SCAN's, whose gap is 1.84 eV with the supercell's settings. These values leave out spin–orbit coupling, which hardly changes the ground state's gap. Unless it is said below, a deep level stays put while those edges move, so its depth changes by that edge's shift.", "The level (+1/−1) takes more than one electron at once (negative U), and there the charge 0 lies 0.34 eV higher.", "At a charge of +1, it has 1 O at 0.98 Å. At a charge of −1, it has 2 Sn at 2.09 to 2.17 Å.", "At a charge of −1 the defect can capture a hole from the valence-band top, which frees 1.31 eV. The atoms then move, by 3.4 amu^½ Å in mass-weighted distance, and give 0.62 eV to phonons, so the emission peaks at 0.69 eV. Of that relaxation, 0.20 eV is the correction for the cell's size, mostly for the ions' polarisation beyond it. The motion and its forces are only those within the cell. By the forces that set off that motion, the phonons' mean energy is 42 meV, and so the Huang–Rhys factor is 15. That makes the band 0.38 eV wide at half its height in the cold, and 0.46 eV at 300 K. The two states' parabolas cross 0.19 eV up, which is the classical barrier to capture without light. Any error in HSE06's gap passes into these energies. This capture is at the level (0/−1), 1.31 eV above the valence-band top and 1.05 eV below the conduction-band bottom. That isn't among the levels above, since the state at a charge of 0 misses being stable by 0.34 eV where it comes nearest. In that state, with one unpaired electron and 72% of the atoms' spin on two Sn, one H and one O, it has 2 Sn at 1.92 to 2.22 Å. Stiff modes rule the phonons' mean energy, so the Huang–Rhys factor is a lower bound. In our tests in GaN, this method's emission peaks were 0.15 to 0.9 eV too low.", "The remaining notes are on the crystal's structure and ground state.", "The crystal's relaxation began in space group Pbam with 28 atoms in the primitive cell, and ended within 0.03 Å of the higher symmetry of space group P4_2/mbc."]}, "run_times": {"this_property": ["Our DFT code, r²SCAN single point (28 atoms, 24 k-points): 21 s on 4 vCPUs (Intel Xeon).", "Our DFT code, r²SCAN single point (28 atoms, 72 k-points): 9 s on 16 vCPUs (Intel Xeon).", "Our DFT code, HSE06 single point with band energies (28 atoms, 36 k-points, bands at 1 k-point): 83 s on 32 vCPUs (Intel Xeon).", "Our DFT code, r²SCAN single point with band energies (28 atoms, 54 k-points, bands at 4 k-points): 8 s on 16 vCPUs (Intel Xeon).", "Our DFT code, r²SCAN DFPT Γ-point phonons, permittivity and Born charges with their ground state (28 atoms, 45 k-points, further k-points of its own for the field's response): 3.1 min on 16 vCPUs (Intel Xeon).", "pydefect, finite-size charge corrections, 17 runs: 2 to 3 s each on 4 vCPUs (AMD EPYC), summing to 39 s.", "Its runs, timed or not, include those on the perfect crystal, and any on an element, but not those behind its hull of competing phases."]}}